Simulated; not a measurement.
{"formula": "Ti6MnGa2", "space_group": "P-62m", "property": "altermagnetism and spin splitting", "method": {"name": "r²SCAN", "program": "dft", "known_error": "Its classing of a given order agreed with a second analysis for all 137 antiferromagnets in our tests, so it is as sure as the calculated order and structure."}, "notes": ["The remaining notes are on the crystal's structure and ground state.", "r²SCAN can give a metal moments that are too large, or that the real one lacks, and can choose the wrong order."], "caution": "The crystal's structure or ground state is in some doubt; see the notes after the results.", "structure": {"cell": {"a": 7.347, "c": 3.118}, "sites": [["Ti", "3f", 0.3821, 0, 0], ["Ti", "3g", 0.7389, 0, 0.5], ["Mn", "1a", 0, 0, 0], ["Ga", "2d", "1/3", "2/3", 0.5]], "relaxed_in": "r²SCAN", "starting_structure": "a calculated one from the Alexandria database"}, "values": {"is_altermagnet": false, "largest_spin_moment_within_a_sphere_μB": 2.14}, "ground_state": {"method": "r²SCAN", "program": "dft", "energy_above_hull_meV_per_atom": 47, "magnetic_order": "antiferromagnetic"}, "notes_on_the_results": {"notes": ["In the calculated order, spins are opposed in all of the Mn–Mn pairs at 3.12 Å. The real crystal's pattern can be another.", "It isn't an altermagnet, since a translation takes one spin's atoms to the other's, which makes the two spins' bands the same at every k-point. None of the orders that were searched is one.", "The remaining notes are on the crystal's structure and ground state.", "In its magnetic order, a distortion shifts atoms by up to 0.01 Å, which is averaged out in the structure that is given."]}}